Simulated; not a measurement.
{"step": "NiCp(NO)* → Ni(Cp)* + NO*", "covered_by": "(Cp)*, 3 in the cell, or 1.9 a nm²", "abbreviations": {"Cp": "cyclopentadienyl, C5H5"}, "face": "NiSi(111)", "about": "Part of a network of reactions for the thermal atomic layer deposition of NiSi on itself. The slab was cut from the crystal at rev-vdW-DF2's lattice (a = 5.156, b = 3.364, c = 5.600 Å), and is 8.2 Å thick, with its lowest 57% of atoms held and Ni and Si outermost. In rev-vdW-DF2 it had the lowest surface energy, by only 1 to 3%, of 39 endings of 9 low-index faces that aren't polar, each in its smallest cell, at chemical potentials midway between those of the film's equilibria with its two neighbouring solids. In rev-vdW-DF2's tests of this slab with Cl, CO and an adatom, a finer k-mesh than the energies' moved an energy of adsorption by up to 0.01 eV (0.8%), a wider cell (where the site was the same) by 0.009 eV (0.7%), and more held layers by 0.03 eV (2.3%), where the percentages are of those energies' mean size.", "method": "Plane-wave PAW DFT in our DFT code. rev-vdW-DF2 made the structures and vibrations, from starts that learned potentials proposed, and r²SCAN+rVV10, optB88-vdW and RPBE are single points on those structures. optB88-vdW is close kin to rev-vdW-DF2, so their agreement shows little. RPBE has no dispersion, so it binds large fragments too weakly, to the slab and to each other. A star marks what is adsorbed. Energies are electronic, with no zero-point energy unless they say so. PET-MAD ran with D3 dispersion. The slab is Ni56Si64, with its lowest 68 atoms held, in a cell of 1.54 nm² by 25 Å, with a dipole correction. Its k-mesh is 2×2 shifted for structures and 3×3 shifted for energies, which are extrapolated from a Gaussian smearing of 0.2 eV. Each energy had a search for lower electronic states. rev-vdW-DF2's also tested for a magnet, and the other methods have spin only where it found one. In a bond or a structure the slab's atoms are marked (s) and the layer's (l), and z is from the slab's highest atom under the layer alone. Atoms count as bonded within 1.22 times the sum of their covalent radii plus 0.1 Å, and hollows of different stacking aren't told apart. Wavenumbers are with the slab held still, so by the reduced mass the stretch of a bond to one of its atoms is too low, by up to about half where that atom is much the lighter. The layer is held still too, so the stretch of a heavy atom's bond to one of its light atoms can be several times too low. The layer's copies are spectators, and whatever the equation names is added to them. Every structure has that same count, which stay whole on the slab but are arranged anew, and its energy is taken against the layer alone, as its own search arranged it, which needn't be the lowest way. What is added can squeeze the spectators into the rest of a small cell, which can cost more than on a wide face at this coverage. Only a metal atom that is added, bare or in a complex, may bond to spectators, and not if one of its ligands is their like. Any other bond to one counts as another species, and so as another step. Whether such a layer would form, or last at a process's temperature, isn't tested here. Each reactant and product is at its lowest found, in a cell of its own with the whole layer. But NiCp(NO)* was sought by landing the free molecule, so a lower form may lie behind a barrier. A path may pass through such a form, and the values still count from the given one.", "the_layer_alone_in_rev-vdW-DF2": {"copies_by_their_bonds": {"C to 1 Si (×3)": 3}}, "search": "The learned potential PET-MAD began 18 scans and 40 guesses with the bonds half made, tried tops in 112 further arrangements of the spectators, and refined the lowest. DFT tried 2 of its lowest paths, and a lower one may exist. Moves between sites, of the spectators too, are taken to be faster than the step.", "known_errors": ["Against 15 barriers of small molecules on Ru, Rh, Ir and NiAl, derived from measurements (three are those of functionals that match molecular beams, one of them RPBE), the mean absolute error was 0.41 eV (46% of the mean size) in rev-vdW-DF2, 0.50 (55%) in r²SCAN+rVV10, 0.35 (39%) in optB88-vdW and 0.16 (18%) in RPBE. On average rev-vdW-DF2 put the 7 from the gas 0.56 eV (77%) too low, the 5 splittings on the surface 0.29 eV (31%) too low and the 3 recombinations 0.28 eV (22%) too high. In rev-vdW-DF2, 29 differences between them of over 0.2 eV (0.87 on average) were 58% off, and 86% had the right sign. So rev-vdW-DF2 missed our pass mark (0.2 eV and 25%, with differences under 50% off and 85% right in sign). RPBE met it. Trends between faces are barely tested. No measured case had a halogen, a precursor or a large ligand, or was on Mo or a silicide.", "In all 26 whole reactions that were checked against tabulated enthalpies (of metal halides, carbonyls and RuO₄), all four methods put the way from the gaseous precursor to the film too far uphill, by a mean 1.6 to 1.9 eV a molecule (47% to 57% of the mean size). Their spread doesn't show this error, and how it's shared among the steps is unknown.", "That check is of clean faces. Among spectators only two values were checked, water's binding among O on Ru and CO's barrier to burning among O on Rh (with 0.44 of a layer, against the measured 0.5), and the mean absolute error was 0.18 eV (20% of the mean size) in rev-vdW-DF2, 0.33 (37%) in r²SCAN+rVV10, 0.18 (21%) in optB88-vdW and 0.27 (30%) in RPBE. These are too few for a pass.", "A lower arrangement may exist. A fragment that is no step's reactant has seldom had such a start.", "Of 161 random states and tops on covered faces, a search twice as long from another seed found one lower by over 0.1 eV for 29 (18%), by 1.12 eV at most, and only a higher one for 25. It found one for 1 of the 2 that had none.", "In 14 random cases with no spin in the narrower cells, VASP's r²SCAN+rVV10 gave the saddles' heights over their two ends within 0.008 eV of this program's on average (1.0% of their mean size), and 0.04 eV at worst."], "outcome": "The top is a saddle that was converged on DFT's forces, with a negative curvature along its mode. DFT relaxations from its two sides gave the structures before and after it. Those could stop at 0.05 eV/Å, so either may be a shelf and no true minimum.", "top_above_the_reactants_eV": {"covered": {"rev-vdW-DF2": 0.45, "r²SCAN+rVV10": 0.3, "optB88-vdW": 0.41, "RPBE": 0.29, "range": "0.16 eV, 44% of their mean size (0.15 eV without RPBE)"}, "clean": {"rev-vdW-DF2": 0.27, "r²SCAN+rVV10": 0.36, "optB88-vdW": 0.28, "RPBE": 0.31}}, "top_above_the_free_molecule_eV": {"covered": {"rev-vdW-DF2": -2.17, "r²SCAN+rVV10": -2.7, "optB88-vdW": -2.38, "RPBE": -0.72, "range": "1.98 eV, 99% of their mean size (0.53 eV without RPBE)", "signs": "agree"}, "clean": {"rev-vdW-DF2": -2.5, "r²SCAN+rVV10": -2.9, "optB88-vdW": -2.57, "RPBE": -1.02}}, "rise_of_the_top_from_the_clean_face_eV": {"rev-vdW-DF2": 0.33, "r²SCAN+rVV10": 0.2, "optB88-vdW": 0.2, "RPBE": 0.3, "range": "0.13 eV, 50% of their mean size (0.13 eV without RPBE)", "signs": "agree"}, "entrance": "PET-MAD pressed the molecule through the layer onto the slab and lifted it off in several ways, and DFT relaxed only the highest point of the lowest one or two, with the height of its centre held and springs that keep its bonds from stretching far, which can raise it. A point whose layer then moved by over 0.8 Å is passed over, so the easiest way in may be lower. It lay 5.2 Å from the slab, and at -0.29 eV against the free molecule in rev-vdW-DF2. So no clear barrier over the gas was seen, but the potential may hide one further in. The layer moved by up to 0.6 Å in that relaxation, so a point further in may lie higher.", "rates": {"about": "By transition-state theory, at kT/h over the highest in free energy of the top and the two sides, with no tunnelling, diffusion or count of equivalent paths. Where two fragments meet, a constant is per site, and is to be multiplied by both coverages. The adsorbate's atoms vibrate harmonically on a rigid slab, with imaginary modes and those under 50 cm⁻¹ raised to that, which understates the entropy of what is loosely bound. They leave out the layer's own vibrations and the entropy of its arrangements. The products apart have no energy here, so no rise to them is counted.", "°C": [200, 300, 400], "forward": {"rev-vdW-DF2_zero_point_change_to_the_top_eV": -0.01, "rev-vdW-DF2_prefactor_over_the_top_at_300_°C_per_s": "2.9e+12", "log10_rate_constant_per_s": {"rev-vdW-DF2": [7.8, 8.6, 9.2], "r²SCAN+rVV10": [9.4, 9.9, 10.3], "optB88-vdW": [8.2, 9.0, 9.5], "RPBE": [9.4, 10.0, 10.4], "range": [1.6, 1.4, 1.2], "range_without_RPBE": [1.6, 1.3, 1.1]}}, "from_the_gas": {"about": "Of an ideal gas that is trapped at every collision, and then either leaves or takes this step, on 15 sites a nm². It assumes a free way to where the path begins, which may be a ready hole in the layer, so the real chance may be orders of magnitude lower.", "collisions_per_site_and_s_at_10_Pa": [6500.0, 5900.0, 5500.0], "log10_chance_per_collision_if_the_way_in_is_free": {"rev-vdW-DF2": [0.0, 0.0, 0.0], "r²SCAN+rVV10": [0.0, 0.0, 0.0], "optB88-vdW": [0.0, 0.0, 0.0], "RPBE": [0.0, 0.0, -0.1], "range": [0.0, 0.0, 0.1], "range_without_RPBE": [0.0, 0.0, 0.0]}}}, "in_rev-vdW-DF2": {"apart": {"NiCp(NO)*": "Ni to 1 Ni and 2 Si; N to 2 Si; O to 1 Si"}, "along_the_path": {"before": {"eV_against_the_top_on_the_structures_mesh": -0.43, "parting_Ni1–N12_Å": 2.06, "bonded": "Ni to 1 Ni and 2 Si; N to 2 Si; O to 1 Si"}, "top": {"eV_against_the_top_on_the_structures_mesh": 0.0, "parting_Ni1–N12_Å": 3.38, "bonded": "Ni to 1 Ni and 1 Si; N to 2 Si; O to 1 Si"}, "after": {"eV_against_the_top_on_the_structures_mesh": -0.92, "parting_Ni1–N12_Å": 4.59, "bonded": "Ni to 2 Ni and 2 Si; N to 2 Si; O to 1 Si"}}, "at_the_top": {"bonds_to_the_slab_Å": {"Ni1–Si(s)": [2.17], "Ni1–Ni(s)": [2.44], "N12–Si(s)": [1.78, 1.82], "O13–Si(s)": [1.76]}, "own_bonds_Å": {"Ni1–C2": 2.09, "Ni1–C4": 2.11, "C2–C4": 1.44, "Ni1–C6": 2.15, "C4–C6": 1.43, "Ni1–C8": 2.15, "C6–C8": 1.43, "Ni1–C10": 2.13, "C2–C10": 1.43, "C8–C10": 1.43, "N12–O13": 1.47}, "bader_charge_e": -2.41, "bader_charges_e": {"Ni1": 0.17, "C2": -0.11, "C4": -0.11, "C6": -0.11, "C8": -0.11, "C10": -0.09, "N12": -1.31, "O13": -0.96}, "work_function_eV": {"the_layer_alone": 3.72, "with_it": 3.95}, "moment_of_the_cell_μB": 0.68, "wavenumbers_cm-1": "64i 47 56 61 119 151 226 266 283 336 355 406 508 561 563 636 752 760 774 794 808 810 848 855 988 994 1031 1040 1106 1242 1318 1319 1403 1406 3120 3125 3135 3141 3151", "to_the_nearest_spectators_Å": ["H9–H(l) 2.51", "O13–H(l) 2.58", "O13–H(l) 2.99"], "structure_Å": "Ni1 0.00 0.00 1.86; C2 0.01 1.20 3.57; H3 0.13 2.29 3.55; C4 1.07 0.24 3.66; H5 2.13 0.46 3.72; C6 0.47 -1.06 3.67; H7 1.01 -2.00 3.72; C8 -0.94 -0.90 3.57; H9 -1.68 -1.70 3.54; C10 -1.23 0.50 3.53; H11 -2.22 0.94 3.41; N12 -2.88 1.38 0.77; O13 -4.29 1.44 1.15; Ni(s) -0.50 -1.04 -0.29; Si(s) 0.78 0.90 0.04; Si(s) -2.18 2.68 -0.30; Si(s) -2.47 -0.03 -0.23; Si(s) -5.20 1.67 -0.34; H(l) -0.45 -3.56 2.40; H(l) -6.37 2.29 2.43; H(l) -5.16 -1.14 2.39"}}, "notes": ["Some of the clean face's values are from a cell of another width."], "run_times": ["a search for a fragment's layers with the learned potential PET-MAD (200 atoms): 3,803 s on 16 vCPUs (AMD EPYC).", "anneals by molecular dynamics, and relaxations with a learned potential, and not DFT (150 atoms): 98 s on one shared H100.", "relaxations with a learned potential, and not DFT (150 atoms): 2 s on one shared H100.", "rev-vdW-DF2 relaxation of a slab in our DFT code, 4 runs (150 atoms): 101 to 175 s each on 16 vCPUs (AMD EPYC).", "rev-vdW-DF2 single point on a slab in our DFT code, with a search for lower electronic states, 3 runs (150 atoms): 44 to 1,449 s each on 16 vCPUs (AMD EPYC, Intel Xeon).", "a search for a fragment's poses with the learned potential PET-MAD (133 atoms): 1,973 s on 16 vCPUs (Intel Xeon).", "a search for a step's saddles with the learned potential PET-MAD, 2 runs (133 to 163 atoms): 2,429 to 3,600 s each on 16 vCPUs (AMD EPYC, Intel Xeon).", "a search for a fragment's poses among spectators with the learned potential PET-MAD (163 atoms): 2,649 s on 16 vCPUs (AMD EPYC).", "rev-vdW-DF2 search for a saddle and its ends in our DFT code, with the learned potential PET-MAD choosing the steps (163 atoms): 5,154 s on 16 vCPUs (Intel Xeon).", "r²SCAN+rVV10 single point on a slab in our DFT code, with a search for lower electronic states (150 atoms): 278 s on 16 vCPUs (AMD EPYC).", "optB88-vdW single point on a slab in our DFT code, with a search for lower electronic states (150 atoms): 192 s on 16 vCPUs (Intel Xeon).", "RPBE single point on a slab in our DFT code, with a search for lower electronic states (150 atoms): 289 s on 16 vCPUs (Intel Xeon).", "rev-vdW-DF2 single point on a slab in our DFT code, with a search for lower electronic states (163 atoms): 272 s on 32 vCPUs (AMD EPYC).", "r²SCAN+rVV10 single point on a slab in our DFT code, with a search for lower electronic states (163 atoms): 288 s on 32 vCPUs (AMD EPYC).", "optB88-vdW single point on a slab in our DFT code, with a search for lower electronic states (163 atoms): 254 s on 32 vCPUs (AMD EPYC).", "RPBE single point on a slab in our DFT code, with a search for lower electronic states (163 atoms): 197 s on 32 vCPUs (AMD EPYC).", "rev-vdW-DF2 force constants of an adsorbate by finite differences in our DFT code, 3 runs (163 atoms): 1,076 to 1,880 s each on 16 vCPUs (AMD EPYC, Intel Xeon)."]}